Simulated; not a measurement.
{"formula": "TlTeF5", "space_group": "Pnma", "property": "large polarons", "method": {"name": "r²SCAN+rVV10, by Fröhlich's model and Feynman's solution of it, from the band masses, the Born charges and the vibrations at Γ, with the response to a field in r²SCAN", "program": "dft", "known_error": "In our tests on six simple semiconductors and halides, the electrons' coupling lay within 20% of the value that follows from measurements in five (listed by Devreese, arXiv:cond-mat/0004497) and was half of it in CuCl (whose measured phonon we took from memory), and holes, edges of d or f bands and compounds of Pb, Bi or Po weren't tested."}, "notes": ["Spin–orbit coupling is left out. Where an edge is made of the levels of Tl or Te, other than s levels, it can change that carrier's mass severalfold, and the other values change with the mass.", "Masses are in electron masses, at the polar phonons' energy from each band edge, and α is the Fröhlich coupling. The model leaves out short-range forces, which can trap a carrier whatever its α.", "Here k is in the reciprocal vectors of the cell that is given.", "The remaining notes are on the crystal's structure and ground state.", "Without spin–orbit coupling, the gap in r²SCAN+rVV10 of a halide of Tl or Pb is typically about 10% too narrow.", "With spin–orbit coupling a gap in r²SCAN+rVV10 is usually too narrow, so it needn't be nearer the real one than the gap without."], "caution": "Some of these results are doubtful; see the notes after them.", "values": {"electron_frohlich_coupling": 7.2, "electron_polaron_binding_meV": null, "electron_polaron_mass_m_e": null, "hole_frohlich_coupling": 9.89, "hole_polaron_binding_meV": null, "hole_polaron_mass_m_e": null, "mean_longitudinal_polar_phonon_meV": 29}, "structure": {"cell": {"a": 16.563, "b": 6.104, "c": 4.615}, "sites": [["Tl", "4c", 0.0596, 0.25, 0.1858], ["Te", "4c", 0.3336, 0.25, 0.0358], ["F", "4c", 0.4262, 0.25, 0.7856], ["F", "8d", 0.0965, 0.5147, 0.7086], ["F", "8d", 0.1991, 0.5294, 0.2464]], "relaxed_in": "r²SCAN+rVV10", "starting_structure": "a measured one from the Crystallography Open Database"}, "ground_state": {"method": "r²SCAN+rVV10", "program": "dft", "energy_above_hull_meV_per_atom": 0, "magnetic_order": "none"}, "notes_on_the_results": {"notes": ["ε∞ is 2.79 and ε₀ is 9.95, and 1/ε∞ − 1/ε₀, as a mean over directions, is 0.256. The longitudinal polar modes that screen most lie between 9 and 67 meV. One mean stands for them only roughly.", "Electrons, at the zone-boundary point k = (0.5, 0, 0.5): the conductivity mass is 1.2, and α uses ⟨√m⟩² = 1.4, over 2 bands. Summed over the polar modes, α is 7.20, and with a mean phonon of 29 meV the length √(ħ/2mω) is 9.8 Å. The polaron is bound by 240 meV, and its mass is 33. With the band's anisotropy, the coupling adds to the polaron's mass, to first order, as α = 8.79 would in a round band. The bands' mixing, which is left out, would make the polaron heavier. By direction and band, the masses run from about 0.74 to 8.4 or more, so one mass stands for them only roughly. The polaron's binding and mass count as no value, since so strongly coupled a carrier may well trap itself and hop, which a large polaron's model doesn't describe.", "Holes, at Γ: the conductivity mass is 2.6, and α uses ⟨√m⟩² = 2.6. Summed over the polar modes, α is 9.89, and with a mean phonon of 29 meV the length √(ħ/2mω) is 7.2 Å. The polaron is bound by 378 meV, and its mass is 290. The polaron's binding and mass count as no value, since so strongly coupled a carrier may well trap itself and hop, which a large polaron's model doesn't describe.", "Each band within 0.12 eV of an edge is calculated out to 0.4 Å⁻¹ from it, and interpolated smoothly between the calculated directions. The conductivity mass is from the carriers' mean squared speed in those bands, by Boltzmann's weights. Their kT is set to two fifths of the phonons' energy, so that a parabolic band's current would be carried at that energy.", "For the coupling and the range of masses, a band is taken as a parabola in each direction, which understates α and the polaron's mass where it flattens further out. Where it doesn't reach the phonons' energy, the parabola is fitted where it comes nearest to that, and is rough. In the coupling, a split-off band counts by its Boltzmann factor at 300 K, or is left out if it's over 0.04 eV away and flat in some direction. A polaron's mass is the conductivity mass times the factor that Feynman's whole solution gives for the ellipsoid that best fits its band.", "The remaining notes are on the crystal's structure and ground state.", "Its volume ends 7% smaller than in the measured structure from which it began. The calculation leaves out thermal and zero-point expansion."]}, "run_times": {"this_property": ["r²SCAN+rVV10 finite-difference Γ-point phonons with their ground state (28 atoms, 24 k-points): 2.5 min on 16 vCPUs (AMD EPYC).", "r²SCAN DFPT permittivity and Born charges with their ground state (28 atoms, 24 k-points, further k-points of its own for the field's response): 26 s on 16 vCPUs (AMD EPYC).", "r²SCAN+rVV10 single point with band energies, 2 runs (28 atoms, 24 k-points, bands at 56 k-points): 11 to 16 s each on 16 vCPUs (AMD EPYC).", "Together these used 54 vCPU-minutes."]}}